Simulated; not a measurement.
{"formula": "TlP5", "space_group": "Pmc2_1", "property": "spin–orbit splittings at the band edges", "method": {"name": "r²SCAN with spin–orbit coupling", "program": "dft", "known_error": "In our tests on 11 semiconductors with no atom heavier than tellurium, r²SCAN's split-off energies were typically 5% under the measured ones (in Carrier and Wei, arXiv:cond-mat/0403409), while its gaps are usually too narrow, and its spin splittings have had only one test against measurement (Sakano et al., arXiv:1205.3005)."}, "notes": ["The bands, and so the gap, were made self-consistent with spin–orbit coupling, with no atom moved.", "Coordinates of k are in the reciprocal axes of the conventional cell.", "The remaining notes are on the crystal's structure and ground state.", "The gap in r²SCAN is typically 20 to 30% too narrow, by our tests."], "caution": "The crystal's structure or ground state is in some doubt; see the notes after the results.", "values": {"r²SCAN_gap_without_the_coupling_eV": 1.4, "r²SCAN_gap_with_the_coupling_eV": 1.34, "valence_top_at": "near k = (0.42, 0.08, 0)", "conduction_bottom_at": "near k = (0, 0.46, 0)", "valence_spin_splitting_meV": 4, "conduction_spin_splitting_meV": 38, "conduction_spin_splitting_coefficient_α_eV_Å": 0.55}, "structure": {"cell": {"a": 6.507, "b": 7.106, "c": 12.334}, "sites": [["Tl", "2a", 0, 0.0247, 0], ["Tl", "2b", 0.5, 0.2223, 0.3412], ["P", "2a", 0, 0.3483, 0.8313], ["P", "2a", 0, 0.3521, 0.2992], ["P", "2a", 0, 0.3877, 0.1266], ["P", "2b", 0.5, 0.1805, 0.9817], ["P", "2b", 0.5, 0.352, 0.834], ["P", "2b", 0.5, 0.3851, 0.1125], ["P", "4c", 0.2499, 0.2248, 0.7329], ["P", "4c", 0.2466, 0.4107, 0.5833]], "relaxed_in": "r²SCAN", "starting_structure": "a measured one from the Crystallography Open Database"}, "ground_state": {"method": "r²SCAN", "program": "dft", "energy_above_hull_meV_per_atom": 0, "magnetic_order": "none"}, "notes_on_the_results": {"notes": ["Without the coupling, neither edge is a threefold level that lies clear of the other bands, so no split-off energy is given.", "Spins at the valence edge: the band's two branches lie 4.4 meV apart. The edge lies 0.109 Å⁻¹ from the zone-boundary point k = (0.5, 0, 0), where time reversal makes them meet, and 20 meV higher than the band there. That is more than the splitting, so the edge has been moved by something else, and no linear coefficient describes it. Close to that point the band's branches part by 2αk, with α of 0.09 eV Å along [1 0 0] and next to nothing across it, which doesn't count as the edge's.", "Spins at the conduction edge: the band's two branches lie 38 meV apart. The edge lies 0.037 Å⁻¹ from the zone-boundary point k = (0, 0.5, 0), where time reversal makes them meet, and 8.8 meV lower than the band there. Near that point they part by 2αk, with a linear coefficient α of 0.55 eV Å along [0 1 0], 0.08 along [1 0 0], and next to nothing at right angles to both. The spins keep mostly to one axis, along [1 0 0]. Their component along it makes up 98% of their squared length, with each direction of k weighted by its splitting squared. Rashba's pattern makes up 35% of the spins' squared length, with the same weights.", "The remaining notes are on the crystal's structure and ground state.", "Its volume ends 5% larger than in the measured structure from which it began, which is beyond the usual error."]}, "run_times": {"this_property": ["r²SCAN+SOC single point with band energies (24 atoms, 18 k-points, with a search for the band edges over many further k-points): 2.2 min on 16 vCPUs (AMD EPYC)."]}}